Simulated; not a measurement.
{"material": "amorphous Si₇₆Y₂₄ oxide", "family": "silicate glasses and oxynitrides", "design": {"base": "Si", "second": "Y", "second_percent": 24, "third": null, "third_percent": 0, "fourth": null, "fourth_percent": 0, "nitrogen": 0}, "nominal_atomic_percent": {"O": 65.28, "Si": 26.39, "Y": 8.33}, "method": "One cell of this glass, which learned potentials quenched from the melt and DFT then relaxed. One cell's values scatter about the glass's. Springs kept the hot anions from pairing. So fast a quench leaves more disorder than a real glass has, and the composition may really crystallise or unmix. VASP then calculated the cells in r²SCAN+rVV10 at one k-point, without spin. A cell counts as relaxed if no force is over 0.15 eV/Å. A learned potential proposes how the ions follow a strain or a field, and directions in which it slides are pinned. That can leave one cell's modulus a fifth too high. The moduli are Voigt's averages, an upper bound. Neighbours are counted within 1.32 times the cation's usual distance to its three nearest anions, and their means are over the cations. The mean bond length averages each kind of bond's median. The formation energy is from the elements' crystals and molecules, whose runs had their own cutoff and k-meshes, with no correction. The electrons' responses are plain r²SCAN's. The spectrum is of independent electrons on a finer mesh, with the empty bands raised by HSE06's shift. Tauc's line is fitted where α is 30,000 to 200,000 per cm, and no gap is given where it ends well below the cells' lowest transitions. The index is at 633 nm, from ε∞ in a finite field, with that spectrum's dispersion.", "check_against_measurements": {"summary": "Against measurements on dense films and bulk glasses of oxides and oxynitrides, this method's mean error, and its root-mean-square error in a change, were: density 1% low and 5% (45 cases); Young's modulus 18% low and 21% (29 cases); index 1% high and 3% (34 cases); dielectric constant κ 3% low and 37% (76 cases); Tauc gap 13% low and 23% (31 cases, and 1 with no value). Over amorphous materials of all sorts, they were 1% high and 2% for 50 bond lengths, and 1% high and 13% for 53 coordination numbers. No formation energy or thermal conductivity was compared.", "properties": {"density": {"bar": "met", "least_change_taken_as_resolved": "12%"}, "Young's modulus": {"bar": "missed, with an error in a change of 21% (23% among films), against a bar of 11% and 64% for predicting no change", "least_change_taken_as_resolved": "26%"}, "refractive index": {"bar": "missed, with an error in a change of 4.1% among films, against a bar of 3.5% and 19% for predicting no change", "least_change_taken_as_resolved": "7%"}, "dielectric constant κ": {"bar": "missed, with an error in a change of 37% (45% among films), against a bar of 15% and 90% for predicting no change", "least_change_taken_as_resolved": "57%"}, "Tauc gap": {"bar": "missed, with an error in a change of 23%, against a bar of 9% and 39% for predicting no change", "least_change_taken_as_resolved": "26%"}, "mean bond length": {"bar": "missed, with an error in a change of 2.7% among films, against a bar of 2% and 22% for predicting no change", "least_change_taken_as_resolved": "4%"}, "mean coordination number": {"bar": "missed, with an error in a change of 13% (15% among films), against a bar of 10% and 69% for predicting no change", "least_change_taken_as_resolved": "17%"}}}, "atoms_in_the_cell": {"O": 64, "Si": 26, "Y": 8}, "density_g_per_cm3": 3.019, "youngs_modulus_gpa": 69.461, "mean_coordination": 4.647, "mean_bond_length_angstrom": 1.875, "formation_energy_ev_per_atom": -3.154, "static_dielectric_constant": 6.868, "refractive_index": 1.606, "tauc_gap_ev": 6.671, "bulk_modulus_gpa": 47.656, "shear_modulus_gpa": 27.628, "electronic_dielectric_constant": 2.542, "hse06_gap_between_levels_at_gamma_ev": 6.086, "failures": [], "structure_from_the_learned_potential": {"cubic_cell_side_angstrom": 11.12, "positions_angstrom": {"O": [[2.986, 6.116, 6.112], [4.647, 9.778, 7.504], [10.887, 10.359, 1.009], [2.583, 9.491, 8.928], [1.427, 8.145, 0.008], [0.551, 9.611, 3.429], [10.746, 2.664, 7.589], [3.979, 2.219, 4.019], [7.534, 5.166, 7.993], [6.535, 6.289, 4.047], [9.136, 0.738, 8.434], [2.296, 4.346, 7.865], [5.792, 6.328, 6.613], [11.094, 1.755, 2.715], [10.249, 2.386, 10.139], [1.751, 1.705, 0.619], [2.121, 3.369, 2.712], [7.334, 8.262, 5.448], [4.233, 2.067, 0.927], [7.974, 7.91, 7.881], [6.278, 1.728, 2.533], [0.256, 3.725, 1.021], [9.987, 7.136, 0.442], [5.029, 8.653, 1.99], [2.501, 6.293, 1.264], [7.666, 4.033, 3.165], [4.89, 4.729, 8.506], [3.263, 1.028, 9.689], [8.886, 2.749, 1.238], [0.082, 5.716, 3.521], [2.285, 10.904, 6.683], [9.71, 8.5, 2.505], [7.557, 8.26, 0.841], [6.029, 1.268, 5.104], [2.425, 8.571, 6.264], [0.382, 1.144, 5.713], [8.419, 6.222, 2.266], [2.294, 3.664, 5.363], [3.384, 10.24, 0.648], [5.456, 8.333, 10.298], [9.888, 9.012, 6.228], [0.404, 5.345, 6.144], [7.368, 6.49, 10.13], [6.071, 3.684, 6.347], [9.71, 6.386, 8.957], [4.605, 10.988, 3.081], [9.376, 4.721, 10.882], [8.887, 1.543, 5.954], [5.758, 11.069, 0.66], [0.643, 0.636, 8.945], [7.732, 10.341, 6.868], [10.27, 3.435, 4.937], [9.002, 5.664, 4.902], [5.835, 6.149, 0.927], [4.195, 1.975, 7.038], [0.716, 5.745, 10.38], [3.098, 6.2, 9.737], [3.085, 3.577, 10.178], [2.464, 7.477, 3.822], [9.278, 10.978, 3.234], [6.754, 1.504, 7.58], [4.051, 4.87, 3.679], [6.551, 2.597, 0.006], [4.68, 7.82, 4.897]], "Si": [[5.787, 1.582, 0.943], [8.34, 8.865, 6.593], [5.198, 1.242, 3.703], [4.649, 10.15, 1.658], [10.557, 5.104, 4.83], [10.03, 3.298, 0.289], [8.103, 0.728, 7.192], [8.115, 6.527, 8.678], [10.393, 2.225, 6.041], [3.067, 9.667, 7.381], [10.468, 1.55, 8.82], [6.396, 7.404, 0.022], [1.964, 4.914, 6.353], [2.009, 6.667, 10.875], [3.374, 4.743, 9.088], [1.033, 2.562, 1.871], [3.113, 2.098, 10.887], [3.155, 3.597, 3.916], [3.123, 7.488, 5.274], [10.276, 6.031, 10.412], [7.927, 5.516, 3.684], [6.128, 7.223, 5.329], [8.842, 7.604, 1.508], [10.374, 10.083, 2.497], [6.045, 4.928, 7.372], [5.667, 2.092, 6.503]], "Y": [[4.326, 6.662, 2.515], [8.986, 1.963, 3.242], [1.437, 10.369, 10.733], [0.514, 10.077, 5.534], [4.652, 10.17, 9.664], [7.307, 4.395, 0.87], [2.19, 1.714, 7.536], [0.838, 7.448, 2.406]]}}, "structure_relaxed_by_dft": {"cubic_cell_side_angstrom": 11.069, "positions_angstrom": {"O": [[2.981, 6.082, 6.106], [4.634, 9.722, 7.452], [10.757, 10.332, 0.949], [2.556, 9.474, 8.871], [1.415, 8.108, 0.005], [0.555, 9.587, 3.349], [10.685, 2.69, 7.578], [3.985, 2.184, 4.039], [7.533, 5.107, 7.916], [6.485, 6.29, 3.995], [9.076, 0.777, 8.456], [2.274, 4.324, 7.87], [5.791, 6.315, 6.564], [11.021, 1.718, 2.729], [10.294, 2.377, 10.145], [1.733, 1.727, 0.632], [2.109, 3.326, 2.76], [7.296, 8.273, 5.379], [4.22, 2.045, 0.965], [7.979, 7.853, 7.794], [6.276, 1.69, 2.528], [0.233, 3.741, 1.105], [9.943, 7.1, 0.42], [5.002, 8.575, 1.973], [2.501, 6.245, 1.251], [7.602, 4.009, 3.166], [4.886, 4.701, 8.445], [3.255, 1.046, 9.658], [8.824, 2.717, 1.242], [0.066, 5.702, 3.503], [2.307, 10.866, 6.604], [9.645, 8.462, 2.487], [7.502, 8.212, 0.815], [6.04, 1.226, 5.095], [2.377, 8.524, 6.237], [0.399, 1.178, 5.704], [8.381, 6.174, 2.237], [2.275, 3.622, 5.393], [3.349, 10.195, 0.654], [5.406, 8.291, 10.217], [9.862, 8.99, 6.135], [0.391, 5.341, 6.135], [7.34, 6.46, 10.043], [6.047, 3.666, 6.266], [9.696, 6.329, 8.886], [4.585, 10.905, 3.084], [9.328, 4.686, 10.83], [8.852, 1.541, 5.949], [5.73, 10.984, 0.66], [0.649, 0.627, 8.873], [7.717, 10.296, 6.877], [10.208, 3.443, 4.921], [8.937, 5.672, 4.892], [5.786, 6.093, 0.881], [4.185, 1.966, 7.01], [0.734, 5.693, 10.328], [3.11, 6.208, 9.671], [3.121, 3.603, 10.191], [2.432, 7.421, 3.802], [9.199, 10.912, 3.241], [6.724, 1.518, 7.574], [4.038, 4.837, 3.722], [6.518, 2.552, 11.046], [4.638, 7.814, 4.88]], "Si": [[5.77, 1.546, 0.941], [8.32, 8.835, 6.525], [5.196, 1.202, 3.702], [4.617, 10.074, 1.654], [10.492, 5.104, 4.818], [9.989, 3.284, 0.329], [8.071, 0.737, 7.192], [8.103, 6.475, 8.599], [10.344, 2.247, 6.03], [3.05, 9.621, 7.328], [10.434, 1.562, 8.804], [6.35, 7.358, 11.053], [1.944, 4.895, 6.359], [2.014, 6.635, 10.816], [3.383, 4.733, 9.058], [1.016, 2.547, 1.908], [3.105, 2.109, 10.863], [3.149, 3.556, 3.953], [3.09, 7.449, 5.251], [10.241, 5.985, 10.351], [7.874, 5.499, 3.663], [6.095, 7.226, 5.282], [8.792, 7.563, 1.483], [10.295, 10.051, 2.454], [6.033, 4.903, 7.302], [5.654, 2.079, 6.471]], "Y": [[4.303, 6.594, 2.503], [8.895, 1.944, 3.257], [1.407, 10.328, 10.674], [0.532, 10.065, 5.451], [4.632, 10.142, 9.601], [7.254, 4.355, 0.855], [2.178, 1.716, 7.471], [0.82, 7.416, 2.38]]}}, "run_times": ["melt and quench on the learned potential PET-MAD-S 1.6 (with VASP's single points, to correct its pressure), 6 runs (98 atoms): 5,179 to 6,313 s each on 4 vCPUs (AMD EPYC).", "r²SCAN+rVV10 relaxation in VASP, 6 runs (98 atoms): 422 to 1,235 s each on 16 vCPUs (AMD EPYC, Intel Xeon).", "r²SCAN response to a field in VASP, 4 runs (98 atoms): 1,489 to 3,008 s each on 16 vCPUs (AMD EPYC).", "r²SCAN+rVV10 force constants in VASP, 4 runs (98 atoms): 457 to 788 s each on 16 vCPUs (AMD EPYC, Intel Xeon).", "r²SCAN+rVV10 elastic constants in VASP, 6 runs (98 atoms): 714 to 1,422 s each on 16 vCPUs (AMD EPYC, Intel Xeon).", "HSE06 levels in VASP, 4 runs (98 atoms): 164 to 326 s each on 16 vCPUs (AMD EPYC).", "r²SCAN optical spectrum in VASP, 4 runs (98 atoms): 398 to 741 s each on 16 vCPUs (AMD EPYC, Intel Xeon).", "r²SCAN response to a field in VASP (again, by damped steps, as the Born charges had missed their sum rule) (98 atoms): 3,013 s on 16 vCPUs (AMD EPYC)."]}